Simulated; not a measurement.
{"step": "CH3N(CH)CH2CN(CH2)CH3* → CH3N(CH)CH2CN(CH)CH3* + H*", "face": "Co(0001)", "about": "Part of a network of reactions for the thermal atomic layer deposition of Co on itself. The slab was cut from the crystal at rev-vdW-DF2's lattice (a = 2.478, c = 4.003 Å), and is 6.0 Å thick, with its lowest 50% of atoms held. It's a magnet in rev-vdW-DF2, with up to 1.7 μB on an atom, and the learned potentials that proposed its structures take no spin. In rev-vdW-DF2's tests of this slab with Cl, CO and an adatom, a finer k-mesh than the energies' moved an energy of adsorption by up to 0.02 eV (1.2%), a wider cell (where the site was the same) by 0.01 eV (0.7%), and more held layers by 0.02 eV (0.9%), where the percentages are of those energies' mean size. r²SCAN+rVV10 makes the clean slab a stronger magnet than rev-vdW-DF2 does (1.80 μB an atom against 1.67), and can stand apart on it: counted from CH₄ and H₂, it puts a C atom 0.67 eV higher, against at most 0.13 on the pure metals without spin.", "method": "Plane-wave PAW DFT in our DFT code. rev-vdW-DF2 made the structures and vibrations, from starts that learned potentials proposed, and r²SCAN+rVV10, optB88-vdW and RPBE are single points on those structures. optB88-vdW is close kin to rev-vdW-DF2, so their agreement shows little, and RPBE has no dispersion, so it binds large fragments too weakly. A star marks what is adsorbed. Each fragment is alone in its cell on a clean face, where a film that grows is crowded and rough. Energies are electronic, with no zero-point energy unless they say so. The slab is Co64, with its lowest 32 atoms held, in a cell of 0.85 nm² by 22.5 Å, with a dipole correction. Its k-mesh is 2×2 shifted for structures and 3×3 shifted for energies, which are extrapolated from a Gaussian smearing of 0.2 eV. Each energy had a search for lower electronic states. rev-vdW-DF2's also tested for a magnet, and the other methods have spin only where it found one. Wavenumbers are with the slab held still, so by the reduced mass the stretch of a bond to one of its atoms is too low, by up to about half where that atom is much the lighter. Reactants and products are each at their lowest found, and apart, from runs that aren't among those timed here. Atoms count as bonded within 1.22 times the sum of their covalent radii plus 0.1 Å, and hollows of different stacking aren't told apart.", "search": "The learned potential PET-MAD began 18 scans and 40 guesses with the bonds half made, and refined the lowest, which it also tried at 24 other places. Another learned potential climbed from 32 copies of the lowest tops. DFT tried 2 of the lowest paths, and a lower one may exist. Moves between sites and conformers are taken to be faster than the step. One calculator jumped between all these structures, which is the likely cause of any warning on its trajectory's energy.", "known_errors": ["Against 15 barriers of small molecules on Ru, Rh, Ir and NiAl, derived from measurements (three are those of functionals that match molecular beams, one of them RPBE), the mean absolute error was 0.41 eV (46% of the mean size) in rev-vdW-DF2, 0.50 (55%) in r²SCAN+rVV10, 0.35 (39%) in optB88-vdW and 0.16 (18%) in RPBE. On average rev-vdW-DF2 put the 7 from the gas 0.56 eV (77%) too low, the 5 splittings on the surface 0.29 eV (31%) too low and the 3 recombinations 0.28 eV (22%) too high. In rev-vdW-DF2, 29 differences between them of over 0.2 eV (0.87 on average) were 58% off, and 86% had the right sign. So rev-vdW-DF2 missed our pass mark (0.2 eV and 25%, with differences under 50% off and 85% right in sign). RPBE met it. Trends between faces are barely tested. No measured case had a halogen, a precursor or a large ligand, or was on Mo or a silicide.", "A random 162 steps were searched again on PET-MAD alone, about three times as hard and from another seed. In rev-vdW-DF2 its top was over 0.1 eV lower (about 14% of a typical barrier) in 24, and that much higher in 11. Only 10 of the lower ones were converged saddles that lead to the products, and those were at most 0.5 eV lower.", "As a test of the program alone, VASP made r²SCAN+rVV10 single points on the same structures for 1099 steps of smaller fragments without spin. Its barriers differed from our DFT code's by a mean 0.004 eV (0.6% of their mean size), and by at most 0.03."], "outcome": "The top is a saddle that was converged on DFT's forces, with a negative curvature along its mode. DFT relaxations from its two sides gave the structures before and after it. Those could stop at 0.05 eV/Å, so either may be a shelf and no true minimum.", "top_above_the_reactants_eV": {"rev-vdW-DF2": 0.43, "r²SCAN+rVV10": 0.74, "optB88-vdW": 0.41, "RPBE": 0.46, "range": "0.33 eV, 65% of their mean size (0.33 eV without RPBE)"}, "reaction_energy_eV": {"rev-vdW-DF2": -0.18, "r²SCAN+rVV10": -0.01, "optB88-vdW": -0.21, "RPBE": -0.16, "range": "0.20 eV, 143% of their mean size (0.20 eV without RPBE)", "signs": "too near zero to tell"}, "rates": {"about": "By transition-state theory, at kT/h over the highest in free energy of the top and the two sides, with no tunnelling, diffusion or count of equivalent paths. Where two fragments meet, a constant is per site, and is to be multiplied by both coverages. The adsorbate's atoms vibrate harmonically on a rigid slab, with imaginary modes and those under 50 cm⁻¹ raised to that, which understates the entropy of what is loosely bound.", "°C": [200, 300, 400], "forward": {"rev-vdW-DF2_zero_point_change_to_the_top_eV": -0.1, "rev-vdW-DF2_prefactor_over_the_top_at_300_°C_per_s": "7.2e+12", "log10_rate_constant_per_s": {"rev-vdW-DF2": [9.2, 9.9, 10.4], "r²SCAN+rVV10": [5.9, 7.2, 8.1], "optB88-vdW": [9.5, 10.1, 10.6], "RPBE": [9.0, 9.7, 10.2], "range": [3.6, 2.9, 2.5], "range_without_RPBE": [3.6, 2.9, 2.5]}}, "backward": {"rev-vdW-DF2_zero_point_change_to_the_top_eV": -0.02, "rev-vdW-DF2_prefactor_over_the_top_at_300_°C_per_s": "1.3e+13", "log10_rate_constant_per_s": {"rev-vdW-DF2": [6.7, 7.8, 8.7], "r²SCAN+rVV10": [5.2, 6.7, 7.7], "optB88-vdW": [6.7, 7.8, 8.7], "RPBE": [6.7, 7.9, 8.7], "range": [1.5, 1.2, 1.0], "range_without_RPBE": [1.5, 1.1, 1.0]}}}, "in_rev-vdW-DF2": {"apart": {"CH3N(CH)CH2CN(CH2)CH3*": "C to 3 Co (×3); H to 1 Co; N to 1 Co (×2)", "CH3N(CH)CH2CN(CH)CH3*": "C to 3 Co; N to 1 Co (×2); C to 2 Co (×2)", "H*": "H to 3 Co"}, "along_the_path": {"before": {"eV_against_the_top_on_the_structures_mesh": -0.37, "parting_C13–H14_Å": 1.14, "bonded": "C to 2 Co; N to 1 Co (×2); C to 3 Co (×2)"}, "top": {"eV_against_the_top_on_the_structures_mesh": 0.0, "parting_C13–H14_Å": 1.62, "bonded": "C to 2 Co (×2); N to 1 Co (×2); C to 3 Co; H to 1 Co"}, "after": {"eV_against_the_top_on_the_structures_mesh": -0.52, "parting_C13–H14_Å": 2.73, "bonded": "C to 2 Co (×2); N to 1 Co (×2); C to 3 Co; H to 3 Co"}}, "at_the_top": {"bonds_to_the_slab_Å": {"C1–Co(s)": [1.89, 1.94], "N3–Co(s)": [2.07], "C11–Co(s)": [1.89, 2.04], "N12–Co(s)": [2.14], "C13–Co(s)": [1.88, 2.09, 2.29], "H14–Co(s)": [1.53]}, "own_bonds_Å": {"C1–N3": 1.48, "N3–C4": 1.47, "N3–C8": 1.47, "C8–C11": 1.52, "C11–N12": 1.45, "N12–C13": 1.41, "N12–C16": 1.47}, "bader_charge_e": -1.02, "bader_charges_e": {"C1": -0.1, "N3": -0.96, "C4": 0.31, "C8": 0.32, "C11": 0.01, "N12": -1.05, "C13": 0.06, "C16": 0.31}, "work_function_eV": {"clean": 5.21, "with_it": 3.46}, "d_band_centre_of_the_bonded_atoms_when_clean_eV": -1.39, "moment_of_the_cell_μB": {"clean": 106.89, "with_it": 102.66}, "largest_move_of_a_slab_atom_Å": 0.22, "wavenumbers_cm-1": "820i 101 114 133 190 193 220 246 251 271 281 317 330 368 418 432 482 513 564 593 644 656 809 821 843 935 951 986 1051 1078 1083 1093 1099 1148 1168 1218 1226 1280 1299 1381 1390 1414 1421 1426 1432 1437 1787 2814 2826 2877 2881 2914 2928 2973 3005 3012 3031", "structure_Å": "C1 0.00 0.00 1.54; H2 -0.69 -0.26 2.38; N3 1.28 0.53 2.07; C4 1.15 1.64 3.02; H5 2.15 2.01 3.29; H6 0.58 2.45 2.55; H7 0.62 1.30 3.94; C8 1.99 -0.62 2.64; H9 3.01 -0.33 2.94; H10 1.44 -0.95 3.55; C11 2.01 -1.69 1.55; N12 2.14 -3.04 2.06; C13 3.09 -3.91 1.51; H14 4.57 -3.26 1.58; H15 3.18 -4.81 2.16; C16 1.33 -3.49 3.20; H17 0.36 -2.98 3.17; H18 1.16 -4.57 3.11; H19 1.84 -3.28 4.15; Co(s) 0.51 -1.33 0.22; Co(s) -0.75 0.83 0.03; Co(s) 1.75 0.89 0.08; Co(s) 2.98 -1.29 -0.03; Co(s) 1.70 -3.50 0.02; Co(s) 2.98 -5.63 -0.01; Co(s) 4.23 -3.46 0.10"}}, "doubts": ["Some of these results are doubtful; see the notes after them."], "notes_on_the_results": {"doubts": ["CH3N(CH)CH2CN(CH2)CH3* changes the cell's moment by -3.5 μB in rev-vdW-DF2, but by -1.1 in r²SCAN+rVV10, so their magnetic states may differ.", "CH3N(CH)CH2CN(CH)CH3* changes the cell's moment by -4.0 μB in rev-vdW-DF2, but by -1.8 in r²SCAN+rVV10, so their magnetic states may differ.", "The top changes the cell's moment by -4.2 μB in rev-vdW-DF2, but by -1.5 in r²SCAN+rVV10, so their magnetic states may differ.", "The top had the program's warning on its electronic state: unconfirmed state."]}, "run_times": ["a search for a fragment's poses with the learned potential PET-MAD (83 atoms): 823 s on 16 vCPUs (Intel Xeon).", "a search for a step's saddles with the learned potential PET-MAD (83 atoms): 721 s on 16 vCPUs (Intel Xeon).", "rev-vdW-DF2 search for a saddle and its ends in our DFT code, with the learned potential PET-MAD choosing the steps (83 atoms): 1,074 s on 16 vCPUs (AMD EPYC).", "rev-vdW-DF2 relaxation of a slab in our DFT code (64 atoms): 82 s on 16 vCPUs (Intel Xeon).", "rev-vdW-DF2 single point on a slab in our DFT code, with a search for lower electronic states, 3 runs (64 to 83 atoms): 138 to 294 s each on 16 vCPUs (AMD EPYC, Intel Xeon).", "r²SCAN+rVV10 single point on a slab in our DFT code, with a search for lower electronic states, 2 runs (64 to 83 atoms): 241 to 802 s each on 16 vCPUs (AMD EPYC).", "optB88-vdW single point on a slab in our DFT code, with a search for lower electronic states, 2 runs (64 to 83 atoms): 247 to 277 s each on 16 vCPUs (AMD EPYC, Intel Xeon).", "RPBE single point on a slab in our DFT code, with a search for lower electronic states, 2 runs (64 to 83 atoms): 124 to 309 s each on 16 vCPUs (AMD EPYC, Intel Xeon).", "searches for saddles and their ends with a learned potential, and not DFT (83 atoms): 12 s on one shared H100.", "rev-vdW-DF2 force constants of an adsorbate by finite differences in our DFT code, 4 runs (83 atoms): 643 to 2,321 s each on 16 vCPUs (AMD EPYC, Intel Xeon)."]}